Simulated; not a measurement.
{"formula": "NaGaP", "space_group": "C2/m", "property": "band gap", "method": {"name": "HSE06, without phonons or spin–orbit coupling, but for the values that name the coupling", "program": "dft", "known_error": "In our tests on 150 semiconductors to which it gave 1 to 4 eV, HSE06 missed the measured gap by 0.3 eV on average, and was up to about 1 eV too narrow in ionic ones."}, "notes": ["HSE06's band edges were sought on its k-mesh, at points where the ground state's bands lie at or near their edges, and where its own levels pointed to a narrower gap. So a place that symmetry doesn't fix is usually taken from those bands, and is only rough.", "Coordinates of k are in the reciprocal axes of the conventional cell."], "values": {"band_gap_eV": 1.05, "gap_type": "indirect", "valence_top_at": "near k = (1, 0.08, 0)", "conduction_bottom_at": "near k = (0.55, 0, −0.13)", "least_direct_gap_eV": 1.39, "least_direct_gap_at": "near k = (0.64, 0, −0.13)", "band_gap_with_spin_orbit_eV": 1.05}, "structure": {"cell": {"a": 9.583, "b": 3.865, "c": 7.024, "beta": 100.09}, "sites": [["Na", "4i", 0.125, 0, 0.3443], ["Ga", "4i", 0.3812, 0, 0.0511], ["P", "4i", 0.1783, 0, 0.7708]], "relaxed_in": "r²SCAN", "starting_structure": "a calculated one from the Alexandria database"}, "ground_state": {"method": "r²SCAN", "program": "dft", "energy_above_hull_meV_per_atom": 0, "band_gap_eV": 0.77, "magnetic_order": "none"}, "notes_on_the_results": {"notes": ["Spin–orbit coupling doesn't change the gap in r²SCAN on this structure, and so is taken not to change HSE06's."]}, "run_times": {"this_property": ["HSE06 single point with band energies (6 atoms, 147 k-points, bands at 9 k-points): 10 s on 16 vCPUs (AMD EPYC).", "r²SCAN+SOC single point with band energies (6 atoms, 120 k-points, with a search for the band edges over many further k-points): 4 s on 16 vCPUs (AMD EPYC).", "Together these used 3.7 vCPU-minutes.", "Of these, the runs added for a study of the band edges with spin–orbit coupling (methods run: r²SCAN+SOC) used 64 vCPU-seconds.", "A calculation may also rest on runs that weren't added for it."]}}